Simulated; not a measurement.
{"formula": "YPd5Au2", "space_group": "Pbam", "property": "relaxed structure and formation energy", "method": {"name": "r²SCAN", "program": "dft", "known_error": "On alloys and other crystals with few anions or none in our tests, it missed measured formation enthalpies by 0.05 eV per atom and volumes by 1.5% on average. Its competing phases and elements may have used any of our builds. Put on one zero, their energies agreed within 0.13 meV per atom in nine of ten, but about one magnetic run in fifty ended in another state."}, "notes": ["A learned potential took the relaxation's first steps, and DFT finished it. No distortion of lower symmetry was looked for, except any that an order of spins or orbitals brings, so the crystal may be unstable against one.", "The values with spin–orbit coupling rest on a further run, with no atom moved. All the others leave it out.", "The hull is built from a list of measured and predicted phases of these elements, in the same method. Most of those were relaxed by a learned potential and then loosely by DFT, which in a few left the potential's cell as it was.", "In our tests the cohesive energies of 22 transition metals missed by 0.4 eV per atom on average, and a compound carries its elements' errors in proportion.", "The states at the Fermi level are averaged over about 0.1 eV.", "A label such as Pd1 counts that element's sites, in the structure's order.", "The formation energy is relative to hcp Y (ferromagnetic in r²SCAN, unlike the real metal; the moments lower that metal by about 40 meV per Y atom), fcc Pd (ferromagnetic in r²SCAN, unlike the real metal; the moments lower that metal by about 10 meV per Pd atom) and fcc Au.", "Our list of phases has no other structure of this formula, so none was compared."], "values": {"formation_energy_eV_per_atom": -0.504, "energy_above_hull_meV_per_atom": 7, "cohesive_energy_eV_per_atom": 4.44, "band_gap_eV": 0.0, "states_at_fermi_level_per_eV_per_atom": 0.28, "unenhanced_sommerfeld_coefficient_mJ_per_K2_per_mol_of_atoms": 0.67, "density_g_per_cm3": 12.62, "volume_Å3_per_atom": 16.69, "magnetic_order": "none", "formation_energy_with_spin_orbit_eV_per_atom": -0.508, "band_gap_with_spin_orbit_eV": 0.0, "states_at_fermi_level_with_spin_orbit_per_eV_per_atom": 0.29, "dimensions_of_bonding": 3, "is_polar": false, "nearest_neighbours_Å": {"Pd–Au": 2.77, "Pd–Pd": 2.84, "Y–Pd": 2.84}, "neighbours": {"Y": "8 Pd (4 at 2.84 and 4 at 2.85 Å) and 4 Au at 2.97 Å [cuboctahedron]", "Pd1": "2 Y at 2.84 Å, 6 Pd (2 at 2.85 and 4 at 2.91 Å) and 4 Au at 2.85 Å [cuboctahedron]", "Pd2": "7 Pd at 2.84 to 2.91 Å, 1 Y at 2.84 Å and 4 Au (2 at 2.85 and 2 at 2.86 Å) [cuboctahedron]", "Pd3": "4 Au (1 at 2.77, 1 at 2.79 and 2 at 2.90 Å), 2 Y at 2.85 Å and 6 Pd (2 at 2.86 and 4 at 2.91 Å) [cuboctahedron]", "Au": "10 Pd at 2.77 to 2.90 Å and 2 Y at 2.97 Å [cuboctahedron]"}, "shortest_distances_of_other_pairs_Å": {"Au–Au": 3.93}, "lowest_mixture_of_other_formulas": [{"formula": "YPd6Au2", "space_group": "P4_2/mnm", "share_of_atoms": 0.643, "formation_energy_eV_per_atom": -0.463, "structure_is_from": "Alexandria"}, {"formula": "YPd6Au5", "space_group": "Cmmm", "share_of_atoms": 0.214, "formation_energy_eV_per_atom": -0.391, "structure_is_from": "OQMD"}, {"formula": "Y2Pd5Au", "space_group": "Pbam", "share_of_atoms": 0.143, "formation_energy_eV_per_atom": -0.907, "structure_is_from": "Alexandria"}], "energy_above_that_mixture_meV_per_atom": 7}, "structure": {"cell": {"a": 5.674, "b": 11.364, "c": 4.141}, "sites": [["Y", "2a", 0, 0, 0], ["Pd", "2c", 0, 0.5, 0], ["Pd", "4g", 0.0207, 0.2498, 0], ["Pd", "4h", 0.2397, 0.8752, 0.5], ["Au", "4h", 0.2283, 0.6301, 0.5]], "relaxed_in": "r²SCAN", "before_relaxation": {"source": "a calculated one from the Alexandria database", "space_group": "Pbam", "cell": {"a": 5.752, "b": 11.473, "c": 4.167}, "sites": [["Y", "2a", 0, 0, 0], ["Pd", "2c", 0, 0.5, 0], ["Pd", "4g", 0.0216, 0.2503, 0], ["Pd", "4h", 0.2393, 0.8753, 0.5], ["Au", "4h", 0.2284, 0.63, 0.5]]}}, "notes_on_the_results": {"notes": ["The relaxed crystal is itself among the listed phases, one from Alexandria.", "No lower state came from starting with parallel spins.", "Its electrons could fill whole bands, but these overlap the next by at least 1.61 eV."]}, "run_times": {"relaxation_and_ground_state": ["The learned potential PET-MAD, first guess at the structure, which DFT may not use (16 atoms): 16 s on 4 vCPUs (Intel Xeon).", "r²SCAN single point, 2 runs (16 atoms): 36 s (150 k-points, light settings) and 37 s (32 k-points, spin-polarised) on 4 vCPUs (Intel Xeon).", "r²SCAN single point, 3 runs (16 atoms): from 13 s (150 k-points, spin-polarised, light settings) to 28 s (324 k-points) on 16 vCPUs (Intel Xeon), summing to 67 s.", "r²SCAN relaxation, 2 runs (16 atoms): 18 s (140 k-points, 5 steps) and 36 s (324 k-points, 4 steps) on 16 vCPUs (Intel Xeon).", "r²SCAN single point with band energies (16 atoms, 180 k-points, bands at 156 k-points): 42 s on 16 vCPUs (Intel Xeon).", "r²SCAN single point with density of states (16 atoms, 64 k-points, 512-point k-mesh for the density of states): 33 s on 16 vCPUs (Intel Xeon).", "r²SCAN+SOC single point with density of states (16 atoms, 64 k-points, 512-point k-mesh for the density of states): 69 s on 16 vCPUs (Intel Xeon).", "Together these used 77 vCPU-minutes."]}}